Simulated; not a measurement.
{"title": "Electromigration barriers: the Al vacancy on Al2Lu(100)", "crystal": {"formula": "Al2Lu", "structure": "C15", "space group": "Fd-3m (227)", "r²SCAN conventional cell's edges in Å, and its angles": [7.704, 7.704, 7.704, 90.0, 90.0, 90.0]}, "face": "An ideal cut, bare and relaxed, with no search for a reconstruction or segregation. It has Lu outermost. Of this plane's 2 ideal cuts it's the lowest in r²SCAN, at the exact composition. Those cuts are all between whole layers. A face with only part of its top layer wasn't among them, and can be lower.", "method": "Plane-wave PAW DFT, in a periodic slab of 64 atoms, 9.5 Å thick, with its lowest layers held, about 15 Å of vacuum and a dipole correction, at the perfect crystal's lattice at 0 K, with no spin–orbit coupling or zero-point energy. The learned potential PET-MAD proposed the starting structures, and gives none of the values. Structures and vibrations are r²SCAN's, without spin, with 0.25 eV of Gaussian smearing and k-points about 0.20 Å⁻¹ apart. Energies are single points on an interpolated mesh that is twice as fine, extrapolated from 0.15 eV of smearing to none, each with a search for lower electronic and magnetic states at 0.29 Å⁻¹. PBEsol and RPBE take those structures, scaled to their own volumes of the crystal. The smooth cutoff's middle is 360 eV in r²SCAN and 360 eV in the others.", "lab_check": "This method missed its lab check. The main method differed from 11 measured barriers of a metal's own adatom, on faces of Al, Cu, Ir, Rh and W, by 22% on average (9 too high), and gave no value for 1 more. Our limit for passing is 20%. Vacancies, formation energies and compounds' faces are unchecked.", "our_tests": "In r²SCAN, on pure metals, larger slabs moved 47 defects' easiest barriers on average by 5% of their mean size (0.29 eV at most, and 8 by over 10%), their formation energies by 10% (0.22 eV, and 22), and 39 activation energies by 4% (0.28 eV, and 7). Denser k-points moved barriers and activation energies by under 1% on average, and δD's prefactor by up to twofold. Compounds' faces weren't tested so. A search can miss a lower form or route. ", "about": "As this defect travels it carries 1 Al atom the other way. A migration barrier is the highest saddle of the lowest route found on which the defect advances without end, over the lowest form that has the same atoms, which needn't lie on that route. How much it carries depends on its number too, so the activation energy adds its formation energy, with atoms taken from or given to the bulk. That is an effective energy at 300 °C, with the chemical potentials that the bulk's single defects set at the exact composition. δD is its number per area in equilibrium, with its vibrations' entropy, times its diffusion coefficient and an atom's volume, on a terrace with no steps or thermal expansion. Neither δD nor the activation energy is given where it forms for under 0.15 eV in this slab, since a face with so cheap a defect wouldn't stay as it was cut. Rates are from classical harmonic transition-state theory, with the forms in equilibrium with each other, and are poor for barriers under about 0.15 eV. All methods use r²SCAN's vibrations of all the free atoms, in which any mode under 0.6 THz counts as that, but for a saddle's unstable one. Diffusion is that of a walk on the listed hops. A hop with no prefactor of its own takes that of r²SCAN's limiting one, and a form with no vibrations of its own takes the entropy of r²SCAN's lowest. The walk's count of parallel paths can be threefold off. The temperatures stand for a working chip, an accelerated test and the hottest step in making its wiring, at zero pressure. The current's force isn't calculated here. Lengths are in Å, volumes in Å³, charges in e and moments in μB. Bader charges are rough, and are left out where the program found their basins unstable. In r²SCAN the Al vacancy on (100) rests at 0 K as Lu vacancy and Lu on Al's site, which is 0.61 eV lower, and its barrier counts from there.", "search": {"about": "The potential tried hops of near atoms of either element into an empty site, and of two in a chain where one alone fell back. The defect had to stay within about 5 Å across, with at most three further misplaced atoms or empty sites, and no deeper than 1.6 Å. That width left out its displaced neighbours. A second search, from another seed, went on from the first. It sought no saddle over 7 eV. r²SCAN screened the likely hops by single points, and refined the lowest routes by climbing-image elastic bands.", "on the potential": {"forms": 3, "elastic bands": 13}, "in r²SCAN": {"single points": 10, "relaxations": 2, "elastic bands": 3}}, "supercell": [[10.8946, 0.0, 0.0], [0.0, 10.8946, 0.0], [0.0, 0.0, 25.0]], "top layers of the clean face, in r²SCAN": {"Al": {"mean Bader charge": -0.77, "mean moment": 0.0}, "Lu": {"mean Bader charge": 1.03, "mean moment": 0.0}}, "forms, with energies over each method's lowest": [{"form": 1, "energy, eV": {"r²SCAN": 0.0, "PBEsol": 0.0, "RPBE": 0.0}, "in r²SCAN": {"parts": [{"part": "Lu vacancy", "site's depth under the top": 0.0, "neighbours": {"Lu": "1 at 2.99, 1 at 3.20, 1 at 3.31", "Al": "1 at 3.04, 1 at 3.09, 1 at 3.25, 1 at 3.26, 1 at 3.33"}, "neighbours in the perfect cell": {"Al": "2 at 3.07, 4 at 3.16", "Lu": "2 at 3.30"}}, {"part": "Lu on Al's site", "site's depth under the top": 0.8, "neighbours": {"Al": "1 at 2.81, 1 at 2.91, 1 at 3.01, 1 at 3.09", "Lu": "1 at 3.26, 1 at 3.40, 1 at 3.45, 1 at 3.63"}}], "the parts' distances from each other, from an antisite's lattice site": [3.16], "structure": {"elements, in order": "Al16Lu12Al23Lu12", "positions": [[2.7237, 1.3618, 7.463], [2.7237, 4.0855, 7.463], [4.0855, 2.7237, 9.3889], [1.3618, 2.7237, 9.3889], [2.7237, 6.8091, 7.463], [2.7237, 9.5328, 7.463], [4.0855, 8.171, 9.3889], [1.3618, 8.171, 9.3889], [8.171, 1.3618, 7.463], [8.171, 4.0855, 7.463], [9.5328, 2.7237, 9.3889], [6.8091, 2.7237, 9.3889], [8.171, 6.8091, 7.463], [8.171, 9.5328, 7.463], [9.5328, 8.171, 9.3889], [6.8091, 8.171, 9.3889], [0.0, 2.7237, 6.5], [0.0, 0.0, 8.4259], [2.7237, 0.0, 10.3518], [0.0, 8.171, 6.5], [0.0, 5.4473, 8.4259], [2.7237, 5.4473, 10.3518], [5.4473, 2.7237, 6.5], [5.4473, 0.0, 8.4259], [8.171, 0.0, 10.3518], [5.4473, 8.171, 6.5], [5.4473, 5.4473, 8.4259], [8.171, 5.4473, 10.3518], [-0.0003, 4.0906, 11.3156], [0.0015, 1.3516, 11.3158], [1.39, 0.0132, 13.3087], [4.0834, 0.0247, 13.3109], [2.6948, 4.1319, 15.1943], [0.0218, 9.5415, 11.3532], [-0.0034, 6.8243, 11.3279], [1.363, 5.4852, 13.2395], [4.0773, 5.4671, 13.2293], [2.715, 6.8298, 15.2159], [2.8696, 9.3976, 15.2192], [5.4509, 4.0808, 11.3169], [5.4351, 1.3532, 11.3085], [6.8024, -0.025, 13.203], [9.5066, -0.0024, 13.2516], [8.0745, 1.3593, 15.1365], [8.1944, 4.0108, 15.2644], [5.4296, 9.5397, 11.3113], [5.4599, 6.802, 11.307], [6.8371, 5.4274, 13.2691], [9.5312, 5.4502, 13.2756], [8.2125, 6.852, 15.2753], [8.0793, 9.4909, 15.1424], [2.7115, 2.7151, 12.3282], [-0.0508, 2.72, 14.1333], [2.6463, 1.3632, 15.6917], [2.7234, 8.1778, 12.2601], [0.0172, 8.2279, 14.2367], [0.0062, 5.4064, 16.0123], [8.1745, 2.7157, 12.2662], [5.4433, 2.7074, 14.1765], [5.5411, -0.1044, 16.0232], [8.2051, 8.1708, 12.2735], [5.4891, 8.1146, 14.1043], [5.4447, 5.4146, 16.0112]]}}}, {"form": 2, "energy, eV": {"r²SCAN": 0.61, "PBEsol": 0.5, "RPBE": 0.55}, "in r²SCAN": {"parts": [{"part": "Al vacancy", "site's depth under the top": 0.8}]}}], "hops, with energies likewise": [{"hop": 1, "from form": 2, "to form": 2, "moves": ["Al goes 2.39 Å, from Al's site to Al's site"], "saddle, eV": {"r²SCAN": 1.03, "PBEsol": 0.84, "RPBE": 0.92}}, {"hop": 2, "from form": 2, "to form": 2, "moves": ["Al goes 2.85 Å, from Al's site to Al's site"], "saddle, eV": {"r²SCAN": 1.47, "PBEsol": 1.3, "RPBE": 1.26}, "r²SCAN Vineyard prefactor from form 1, THz": 21.0}, {"hop": 3, "from form": 2, "to form": 2, "moves": ["Al goes 5.45 Å, from Al's site to Al's site"], "saddle, eV": {"r²SCAN": 2.14, "PBEsol": 2.16, "RPBE": 2.0}, "r²SCAN Vineyard prefactor from form 1, THz": 170.0}], "directions": {"along [0-11]": {"the hops in one period of r²SCAN's route, each in some orientation and sense": [2, 1], "limiting hop": {"r²SCAN": 2, "PBEsol": 2, "RPBE": 2}, "migration barrier, eV": {"r²SCAN": 1.47, "PBEsol": 1.3, "RPBE": 1.26, "spread": "0.21 eV, or 15% of their mean size"}, "form 1 isn't on this route, whose barrier from its own lowest form is, in eV": {"r²SCAN": 0.86, "PBEsol": 0.81, "RPBE": 0.72}, "activation energy, with its formation, eV": {"r²SCAN": 1.79, "PBEsol": 1.72, "RPBE": 1.54, "spread": "0.24 eV, or 14% of their mean size"}, "rates": {"r²SCAN unstable mode, i THz": 3.7, "r²SCAN Vineyard prefactor from form 1, in the fixed cell, THz": 21.0, "log10 of the passages over one such saddle each way, per second, over the number of defects in the lowest form": {"100 °C": {"r²SCAN": -6.5, "PBEsol": -4.3, "RPBE": -3.7, "spread": 2.8}, "300 °C": {"r²SCAN": 0.4, "PBEsol": 1.9, "RPBE": 2.2, "spread": 1.8}, "400 °C": {"r²SCAN": 2.3, "PBEsol": 3.6, "RPBE": 3.9, "spread": 1.6}}}, "log10 of the defect's own diffusion coefficient at 300 °C, in cm²/s": {"r²SCAN": -14.7, "PBEsol": -13.3, "RPBE": -12.9}, "log10 of δD, in cm³/s": {"100 °C": {"r²SCAN": -34.0, "PBEsol": -33.2, "RPBE": -30.8, "spread": 3.2}, "300 °C": {"r²SCAN": -25.6, "PBEsol": -25.1, "RPBE": -23.5, "spread": 2.1}, "400 °C": {"r²SCAN": -23.3, "PBEsol": -22.8, "RPBE": -21.5, "spread": 1.8}}, "limiting saddle, in r²SCAN": {"moving atoms": [{"element": "Al", "off the straight line": 0.27, "neighbours": {"Al": "2 at 2.65", "Lu": "2 at 3.00"}, "Bader charge": -0.54}], "structure": {"elements, in order": "Al16Lu12Al23Lu12", "positions": [[2.7237, 1.3618, 7.463], [2.7237, 4.0855, 7.463], [4.0855, 2.7237, 9.3889], [1.3618, 2.7237, 9.3889], [2.7237, 6.8091, 7.463], [2.7237, 9.5328, 7.463], [4.0855, 8.171, 9.3889], [1.3618, 8.171, 9.3889], [8.171, 1.3618, 7.463], [8.171, 4.0855, 7.463], [9.5328, 2.7237, 9.3889], [6.8091, 2.7237, 9.3889], [8.171, 6.8091, 7.463], [8.171, 9.5328, 7.463], [9.5328, 8.171, 9.3889], [6.8091, 8.171, 9.3889], [0.0, 2.7237, 6.5], [0.0, 0.0, 8.4259], [2.7237, 0.0, 10.3518], [0.0, 8.171, 6.5], [0.0, 5.4473, 8.4259], [2.7237, 5.4473, 10.3518], [5.4473, 2.7237, 6.5], [5.4473, 0.0, 8.4259], [8.171, 0.0, 10.3518], [5.4473, 8.171, 6.5], [5.4473, 5.4473, 8.4259], [8.171, 5.4473, 10.3518], [0.0031, 4.087, 11.3128], [0.0048, 1.3585, 11.3212], [1.3579, 0.0, 13.2873], [4.0894, 0.0, 13.2874], [2.7238, 3.9964, 15.2271], [0.0047, 9.5361, 11.3211], [0.0031, 6.8076, 11.3127], [1.3877, 5.4473, 13.2574], [4.0596, 5.4473, 13.2573], [2.7238, 6.8984, 15.2271], [2.7236, 10.8945, 15.5551], [5.4442, 4.087, 11.3127], [5.4425, 1.3585, 11.3211], [6.8232, 0.0, 13.2456], [9.5187, 0.0, 13.2457], [8.1708, 1.4448, 15.1848], [8.171, 4.0636, 15.2204], [5.4425, 9.5361, 11.3211], [5.4442, 6.8076, 11.3127], [6.8078, 5.4473, 13.2566], [9.5341, 5.4473, 13.2565], [8.171, 6.831, 15.2203], [8.1709, 9.4498, 15.1845], [2.7237, 2.7021, 12.2871], [-0.0507, 2.7367, 14.1417], [-0.23, 0.0, 16.0517], [2.7236, 8.1925, 12.287], [-0.0506, 8.1579, 14.1416], [0.0366, 5.4474, 15.9883], [8.171, 2.7385, 12.2378], [5.498, 2.7368, 14.1418], [5.6771, -0.0002, 16.0517], [8.171, 8.1561, 12.2377], [5.498, 8.1578, 14.1416], [5.4107, 5.4474, 15.9883]]}}}, "across [0-11]": {"the hops in one period of r²SCAN's route, each in some orientation and sense": [3], "limiting hop": {"r²SCAN": 3, "PBEsol": 3, "RPBE": 3}, "migration barrier, eV": {"r²SCAN": 2.14, "PBEsol": 2.16, "RPBE": 2.0, "spread": "0.15 eV, or 7% of their mean size"}, "form 1 isn't on this route, whose barrier from its own lowest form is, in eV": {"r²SCAN": 1.53, "PBEsol": 1.66, "RPBE": 1.46}, "activation energy, with its formation, eV": {"r²SCAN": 2.45, "PBEsol": 2.57, "RPBE": 2.28, "spread": "0.29 eV, or 12% of their mean size"}, "rates": {"r²SCAN unstable mode, i THz": 2.1, "r²SCAN Vineyard prefactor from form 1, in the fixed cell, THz": 170.0, "log10 of the passages over one such saddle each way, per second, over the number of defects in the lowest form": {"100 °C": {"r²SCAN": -14.7, "PBEsol": -14.9, "RPBE": -12.8, "spread": 2.1}, "300 °C": {"r²SCAN": -4.6, "PBEsol": -4.7, "RPBE": -3.4, "spread": 1.3}, "400 °C": {"r²SCAN": -1.8, "PBEsol": -1.9, "RPBE": -0.8, "spread": 1.1}}}, "log10 of the defect's own diffusion coefficient at 300 °C, in cm²/s": {"r²SCAN": -19.4, "PBEsol": -19.6, "RPBE": -18.2}, "log10 of δD, in cm³/s": {"100 °C": {"r²SCAN": -41.9, "PBEsol": -43.5, "RPBE": -39.5, "spread": 4.0}, "300 °C": {"r²SCAN": -30.3, "PBEsol": -31.3, "RPBE": -28.8, "spread": 2.5}, "400 °C": {"r²SCAN": -27.1, "PBEsol": -28.0, "RPBE": -25.8, "spread": 2.2}}, "limiting saddle, in r²SCAN": {"moving atoms": [{"element": "Al", "off the straight line": 2.23, "neighbours": {"Lu": "1 at 2.83, 1 at 2.86, 1 at 3.00", "Al": "2 at 3.35"}, "Bader charge": -0.86, "moment": 0.37}], "structure": {"elements, in order": "Al16Lu12Al23Lu12", "positions": [[2.7237, 1.3618, 7.463], [2.7237, 4.0855, 7.463], [4.0855, 2.7237, 9.3889], [1.3618, 2.7237, 9.3889], [2.7237, 6.8091, 7.463], [2.7237, 9.5328, 7.463], [4.0855, 8.171, 9.3889], [1.3618, 8.171, 9.3889], [8.171, 1.3618, 7.463], [8.171, 4.0855, 7.463], [9.5328, 2.7237, 9.3889], [6.8091, 2.7237, 9.3889], [8.171, 6.8091, 7.463], [8.171, 9.5328, 7.463], [9.5328, 8.171, 9.3889], [6.8091, 8.171, 9.3889], [0.0, 2.7237, 6.5], [0.0, 0.0, 8.4259], [2.7237, 0.0, 10.3518], [0.0, 8.171, 6.5], [0.0, 5.4473, 8.4259], [2.7237, 5.4473, 10.3518], [5.4473, 2.7237, 6.5], [5.4473, 0.0, 8.4259], [8.171, 0.0, 10.3518], [5.4473, 8.171, 6.5], [5.4473, 5.4473, 8.4259], [8.171, 5.4473, 10.3518], [0.0, 4.095, 11.2971], [0.0, 1.3516, 11.315], [1.3899, -0.0081, 13.2998], [4.0621, 0.0135, 13.295], [2.6777, 3.936, 15.2704], [0.0, 9.5397, 11.3377], [0.0, 6.8129, 11.3139], [1.3867, 5.4414, 13.2546], [4.073, 5.4411, 13.2505], [2.7574, 6.7906, 15.2218], [2.7386, 9.465, 15.2854], [5.4473, 4.0919, 11.3008], [5.4473, 1.3518, 11.3079], [6.8325, 0.0135, 13.295], [9.5046, -0.0081, 13.2998], [10.8947, 2.7978, 16.935], [8.217, 3.9359, 15.2704], [5.4473, 9.5379, 11.346], [5.4473, 6.8146, 11.3313], [6.8217, 5.4411, 13.2505], [9.5079, 5.4414, 13.2547], [8.1373, 6.7906, 15.2219], [8.1556, 9.4651, 15.2854], [2.7131, 2.7015, 12.2689], [0.0001, 2.7541, 14.1058], [-0.0002, -0.0837, 16.0835], [2.7276, 8.1614, 12.2639], [0.0, 8.1782, 14.1372], [0.0, 5.5135, 16.0336], [8.1815, 2.7015, 12.2689], [5.4473, 2.766, 14.0545], [5.4471, 0.0626, 15.9859], [8.167, 8.1614, 12.2638], [5.4473, 8.1687, 14.194], [5.4473, 5.3136, 15.9873]]}}}}, "for reference, copper's vacancy on (111), calculated alike": {"migration barrier, eV": {"r²SCAN": 0.74, "PBEsol": 0.75, "RPBE": 0.63}, "activation energy, with its formation, eV": {"r²SCAN": 1.61, "PBEsol": 1.68, "RPBE": 1.35}}, "doubts": ["In r²SCAN the Lu vacancy on (100) forms for under 0.15 eV, so in equilibrium this face wouldn't stay as it was cut.", "Some of these results are doubtful; see the notes after them."], "notes_on_the_results": {"doubts": ["The search found other magnetic states, lower by up to 0.11 eV in r²SCAN. Their energies are used, but their structures weren't relaxed again. r²SCAN tends to overstate metals' magnetism.", "In r²SCAN the Al adatom on (100) forms for under 0.15 eV, so in equilibrium this face wouldn't stay as it was cut."]}, "run_times": ["r²SCAN relaxation of the crystal, and its stresses in each functional, in the DFT code (6 atoms): 44 s on 16 vCPUs (AMD EPYC).", "r²SCAN relaxation of the clean face in the DFT code (16 atoms): 18 s on 16 vCPUs (Intel Xeon).", "r²SCAN relaxation (64 atoms): 22 s on 16 vCPUs (AMD EPYC).", "r²SCAN single point, with a search for lower electronic states, in the DFT code (64 atoms): 4,937 s on 16 vCPUs (Intel Xeon).", "PBEsol single point, with a search for lower electronic states, in the DFT code, 6 runs (63 to 64 atoms): 13 to 21 s each on one H100.", "RPBE single point, with a search for lower electronic states, in the DFT code, 6 runs (63 to 64 atoms): 13 to 21 s each on one H100.", "r²SCAN vibrations in the DFT code, 2 runs (63 to 64 atoms): 37 to 83 s each on one H100.", "search for forms and paths on a learned potential, 2 runs (63 atoms): 180 to 186 s each on 16 vCPUs (AMD EPYC).", "r²SCAN single points on proposed structures in the DFT code, 2 runs (63 atoms): 12 to 14 s each on one H100.", "r²SCAN relaxation, 2 runs (63 atoms): 9 to 20 s each on one H100.", "r²SCAN climbing-image elastic band in the DFT code, 3 runs (63 atoms): 22 to 36 s each on one H100.", "r²SCAN single point, with a search for lower electronic states, in the DFT code, 5 runs (63 atoms): 54 to 88 s each on one H100.", "r²SCAN vibrations, for some of the atoms, in the DFT code, 5 runs (63 atoms): 78 to 90 s each on one H100."]}